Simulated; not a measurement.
{"fragment": "CCHCHCHCHC", "formula": "C6H4", "face": "Ir(100)", "about": "Part of a network of reactions for the thermal atomic layer deposition of Ir on itself. The slab was cut from the crystal at rev-vdW-DF2's lattice (a = 3.859 Å), and is 7.7 Å thick, with its lowest 60% of atoms held. In rev-vdW-DF2 its surface energy is 22% above that of the lowest face that was tried, (111). In rev-vdW-DF2's tests of this slab with Cl, CO and an adatom, a finer k-mesh than the energies' moved an energy of adsorption by up to 0.009 eV (0.5%), a wider cell (where the site was the same) by 0.02 eV (0.9%), and more held layers by 0.06 eV (3.3%), where the percentages are of those energies' mean size. This face is as it was cut. A real clean Ir(100) takes on a denser, nearly hexagonal top layer, which many adsorbates undo, and which wasn't calculated.", "method": "Plane-wave PAW DFT. rev-vdW-DF2 made the structures and vibrations, from starts that learned potentials proposed, and r²SCAN+rVV10, optB88-vdW and RPBE are single points on those structures. optB88-vdW is close kin to rev-vdW-DF2, so their agreement shows little, and RPBE has no dispersion, so it binds large fragments too weakly. A star marks what is adsorbed. Each fragment is alone in its cell on a clean face, where a film that grows is crowded and rough. Energies are electronic, with no zero-point energy unless they say so. The slab is Ir80, with its lowest 48 atoms held, in a cell of 1.19 nm² by 25 Å, with a dipole correction. Its k-mesh is 2×2 shifted for structures and 3×3 shifted for energies, which are extrapolated from a Gaussian smearing of 0.2 eV. Each energy had a search for lower electronic states. rev-vdW-DF2's also tested for a magnet, and the other methods have spin only where it found one. Free molecules and solids were relaxed in rev-vdW-DF2 too, in cells and meshes of their own, and each method has one cutoff for them and the slab. Atoms count as bonded within 1.22 times the sum of their covalent radii plus 0.1 Å, and hollows of different stacking aren't told apart. Wavenumbers are with the slab held still, so by the reduced mass the stretch of a bond to one of its atoms is too low, by up to about half where that atom is much the lighter.", "search": "The learned potential PET-MAD relaxed 112 starts, which were made by docking it at random sites. It then tried 96 changes to the lowest. Another learned potential relaxed 144 more starts. DFT relaxed 5 of the proposed structures.", "known_errors": ["Against 9 binding energies of H, O and small molecules on Ru, Rh and Ir, derived from measurements, the mean absolute error was 0.33 eV (29% of the mean size) in rev-vdW-DF2, 0.49 (43%) in r²SCAN+rVV10, 0.33 (29%) in optB88-vdW and 0.29 (25%) in RPBE. In rev-vdW-DF2, all of them were too strong. RPBE's error is mostly that of NH₃ and two alkanes, which it binds too weakly or not at all. In rev-vdW-DF2, 7 differences between them of over 0.2 eV (0.61 on average) were 25% off, and 100% had the right sign. So rev-vdW-DF2 missed our pass mark (0.2 eV and 25%, with differences under 50% off and 85% right in sign). Trends between faces are barely tested. No measured case had a halogen, a precursor or a large ligand, or was on Mo or a compound.", "A random 75 early fragments were searched again, about three times as hard and from another seed. In rev-vdW-DF2 that found a state over 0.1 eV lower (3% of a mean formation energy) in 6 of them, by at most 0.8 eV. The larger ones among them had had about 50 to 65 starts on PET-MAD, where later ones have 112."], "first_starts_that_became_something_else_on_PET-MAD": {"cyclo[CCCHCHCHCH]*": 5, "CCHCHCHCC* + H*": 2, "cyclo[CCH(C)CHCHCH]*": 1, "CCHCHCCHC* + H*": 1, "others": 1}, "formation_energy_eV": {"reaction": "6 CH4(g) → CCHCHCHCHC* + 10 H2(g)", "rev-vdW-DF2": 5.2, "r²SCAN+rVV10": 5.74, "optB88-vdW": 5.52, "RPBE": 7.39, "range": "2.19 eV, 37% of their mean size (0.54 eV without RPBE)", "signs": "agree"}, "in_rev-vdW-DF2": {"bonded": "C to 4 Ir (×2); C to 1 Ir (×4)", "bonds_to_the_slab_Å": {"C1–Ir(s)": [2.09, 2.15, 2.19, 2.32], "C2–Ir(s)": [2.19], "C4–Ir(s)": [2.17], "C6–Ir(s)": [2.17], "C8–Ir(s)": [2.19], "C10–Ir(s)": [2.09, 2.15, 2.19, 2.32]}, "own_bonds_Å": {"C1–C2": 1.46, "C2–C4": 1.51, "C4–C6": 1.49, "C6–C8": 1.51, "C8–C10": 1.46}, "bader_charge_e": -0.89, "bader_charges_e": {"C1": -0.44, "C2": -0.05, "C4": -0.08, "C6": -0.08, "C8": -0.05, "C10": -0.44}, "work_function_eV": {"clean": 5.81, "with_it": 5.07}, "d_band_centre_of_the_bonded_atoms_when_clean_eV": -2.02, "largest_move_of_a_slab_atom_Å": 0.09, "wavenumbers_cm-1": "190 235 288 320 328 354 406 432 475 481 526 590 653 756 778 834 855 919 990 1077 1080 1121 1225 1229 1258 1296 2962 2974 2975 2979", "poses_and_their_eV_above_it_on_the_structures_mesh": [["C to 4 Ir (×2); C to 1 Ir (×4)", 0.0], ["C to 2 Ir (×2); C to 1 Ir (×4)", 0.14], ["C to 3 Ir; C to 1 Ir (×4); C to 2 Ir", 0.16], ["C to 4 Ir; C to 1 Ir (×2); C to 3 Ir", 0.17], ["C to 2 Ir; C to 1 Ir (×2); C to 3 Ir", 0.43]], "structure_Å": "C1 0.00 0.00 1.09; C2 -1.13 -0.28 1.97; H3 -1.08 -1.04 2.77; C4 -2.04 0.92 2.05; H5 -1.62 1.74 2.66; C6 -3.53 0.92 2.05; H7 -3.95 1.74 2.66; C8 -4.44 -0.28 1.97; H9 -4.49 -1.04 2.77; C10 -5.57 0.00 1.09; Ir(s) -1.44 1.48 0.04; Ir(s) -1.44 -1.29 0.06; Ir(s) 1.27 1.42 0.08; Ir(s) 1.30 -1.28 0.07; Ir(s) -4.12 1.48 0.04; Ir(s) -4.13 -1.29 0.06; Ir(s) -6.84 1.42 0.08; Ir(s) -6.87 -1.28 0.07"}, "run_times": ["a search for a fragment's poses with the learned potential PET-MAD (90 atoms): 1,062 s on 16 vCPUs (Intel Xeon).", "relaxations with a learned potential, and not DFT (90 atoms): 18 s on one shared H100.", "rev-vdW-DF2 relaxation of a slab, 6 runs (80 to 90 atoms): 58 to 697 s each on 16 vCPUs (AMD EPYC, Intel Xeon).", "rev-vdW-DF2 single point on a slab, with a search for lower electronic states, 3 runs (80 to 90 atoms): 29 to 641 s each on 16 vCPUs (AMD EPYC).", "r²SCAN+rVV10 single point on a slab, with a search for lower electronic states, 2 runs (80 to 90 atoms): 193 to 510 s each on 16 vCPUs (AMD EPYC, Intel Xeon).", "optB88-vdW single point on a slab, with a search for lower electronic states, 2 runs (80 to 90 atoms): 49 to 92 s each on 16 vCPUs (AMD EPYC).", "RPBE single point on a slab, with a search for lower electronic states, 2 runs (80 to 90 atoms): 56 to 65 s each on 16 vCPUs (AMD EPYC).", "rev-vdW-DF2 force constants of an adsorbate by finite differences in the DFT code, 2 runs (90 atoms): 863 to 1,336 s each on 16 vCPUs (AMD EPYC, Intel Xeon)."]}